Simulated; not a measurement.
{"formula": "BaGeO3", "space_group": "P2_12_12_1", "property": "doping limits", "method": {"name": "r²SCAN supercells of the charged native defects, at one k-point, corrected for their size, and set against HSE06's band edges", "program": "VASP 6.6.1, with our DFT code for the band edges and the permittivity, and pydefect 0.10.1 for the correction", "known_error": "Where two crystals' limits differed by 0.75 eV or more, the one with the lower value had reached the higher measured carrier density in 26 of 26 p-type pairs, mostly against three oxides, and 36 of 47 n-type ones, and in wide gaps the limits can be too hopeful by 0.7 eV or more."}, "notes": ["The limits are from vacancies of Ba, Ge and O; interstitial Ba, Ge and O; the antisites O on Ba, O on Ge, Ba on O, Ge on O and Ge on Ba. Net charges are in brackets, with any spin. With its electrons paired, each is taken at its usual charges, or, if it has none, at growing charges of both signs, up to one that is too great for it, and beyond 4 only as far as its ions' full charges lead. Unpaired electrons are tried where one of those states has a level for them. A listed state needn't be the defect's stable one anywhere in the gap, and at a high charge may include carriers that the host traps beside it. The supercell has 80 atoms, and its images lie 10.9 Å apart. There, at one mean-value k-point, away from Γ, VASP relaxed 95 defect structures with PBEsol, and then, with r²SCAN, each defect's best at each charge that it held. A relaxation stops, often at its first step in the second functional, once it is predicted to gain under 4 meV more in the first or 8 meV in the second, and that gain is counted. One that runs out of steps may have up to 50 meV left. The size correction (after Kumagai and Oba) uses a static permittivity of 10.2 to 11.7 by axis.", "A limit is the Fermi level at which the first of these native defects costs nothing, and says nothing of whether a dopant dissolves or is shallow.", "The remaining notes are on the crystal's structure and ground state.", "A real form can lie above another if it is made at high pressure or temperature. DFT can also misrank two forms, as r²SCAN puts rutile above anatase, and hcp Co above bcc.", "The gap in r²SCAN is typically 20 to 30% too narrow, by our tests."], "caution": "Some of these results are doubtful; see the notes after them.", "values": {"host_band_gap_eV": 5.49, "p_type_limit_above_valence_band_eV": 1.17, "n_type_limit_below_conduction_band_eV": 0.52, "growth_for_these_limits": "the best for each doping", "are_only_lower_bounds": true}, "structure": {"cell": {"a": 4.625, "b": 5.735, "c": 12.875}, "sites": [["Ba", "4a", 0.2237, 0.1828, 0.3606], ["Ge", "4a", 0.1742, 0.8074, 0.5762], ["O", "4a", 0.2099, 0.2865, 0.9492], ["O", "4a", 0.2368, 0.1026, 0.5884], ["O", "4a", 0.2443, 0.6156, 0.6757]], "relaxed_in": "r²SCAN", "starting_structure": "a calculated one from the Materials Project"}, "ground_state": {"method": "r²SCAN", "program": "our DFT code", "energy_above_hull_meV_per_atom": 15, "magnetic_order": "none"}, "notes_on_the_results": {"notes": ["Aligned by the mean electrostatic potential, HSE06's valence-band top lies 0.80 eV below r²SCAN's, and its conduction-band bottom 0.34 eV above r²SCAN's, whose gap is 4.35 eV with the supercell's settings. The chemical potentials are bounded by the crystal's competing phases, calculated in our DFT code with r²SCAN at 0 K, and by O₂ at 1000 K and 1 bar, with free energies from CODATA and the NIST-JANAF tables. Any lower form of its own formula is ignored.", "p-type limit: 1.17 eV, counted from the valence-band top into the gap. With the Fermi level there, the O vacancy (2+) costs nothing. This is in the growth that favours p-type doping most, with chemical potentials, counted from the elements at 0 K, of −5.49 eV for Ba, −3.65 eV for Ge and −1.10 eV for O, in equilibrium with O₂ gas at 1000 K and 1 bar and solid Ba₂GeO₄ from the Materials Project.", "In that growth, with the Fermi level at the valence-band top, the formation energies, in the order in which the donors would pin it, are −2.34 eV for the O vacancy (2+), −4.04 eV for interstitial Ge (4+), −1.58 eV for Ge on Ba (2+), −3.07 eV for Ba on O (4+), −1.37 eV for interstitial Ba (2+), −1.75 eV for interstitial Ge (3+, spin 1/2), −2.70 eV for Ge on O (5+, spin 1/2), −1.82 eV for Ge on O (4+), −2.38 eV for Ge on O (6+), −0.80 eV for Ba on O (3+, spin 1/2), −0.36 eV for interstitial Ge (2+), −0.08 eV for Ge on O (3+, spin 1/2), 0.85 eV for Ba on O (2+), 1.87 eV for Ge on O (2+), 1.22 eV for the O vacancy (+, spin 1/2), 1.65 eV for Ge on Ba (+, spin 1/2), 4.47 eV for O on Ge (+, spin 1/2), 4.86 eV for interstitial Ge (+, spin 1/2), 5.13 eV for O on Ba (+, spin 1/2) and 5.86 eV for Ge on O (+, spin 1/2). Where a defect costs more at a greater charge, by these energies it never takes that charge with the Fermi level in the gap. For a lower form of Ge on O (6+) there is only a rough estimate from PBEsol, by which it would pin the Fermi level later. Around the O vacancy (2+), one O atom nearby moves 1.1 Å towards the site, and then has 2 Ge at 1.84 to 1.88 Å, while one other O atom moves 0.9 Å towards the site.", "n-type limit: 0.52 eV, counted from the conduction-band bottom into the gap. With the Fermi level there, the Ba vacancy (2−) costs nothing. This is in the growth that favours n-type doping most, with chemical potentials, counted from the elements at 0 K, of −3.66 eV for Ba, 0.00 eV for Ge and −2.92 eV for O, in equilibrium with elemental Ge and solid Ba₂GeO₄ from the Materials Project.", "In that growth, with the Fermi level at the conduction-band bottom, the formation energies, in the order in which the acceptors would pin it, are −1.04 eV for the Ba vacancy (2−), −0.76 eV for interstitial O (2−), −0.63 eV for O on Ba (4−), 0.10 eV for the Ge vacancy (4−), 0.35 eV for O on Ge (4−), 1.46 eV for O on Ba (3−, spin 1/2), 1.37 eV for Ge on O (2−), 2.09 eV for O on Ge (3−, spin 1/2), 1.46 eV for interstitial O (−, spin 1/2), 3.15 eV for O on Ba (2−), 2.41 eV for Ge on O (−, spin 1/2), 5.43 eV for O on Ge (2−), 2.98 eV for the Ba vacancy (−, spin 1/2), 6.12 eV for O on Ba (−, spin 1/2) and 7.30 eV for O on Ge (−, spin 1/2). For O on Ge (6−), Ba on O (2−) and Ba on O (4−) there is only a rough estimate from PBEsol, by which each would pin the Fermi level later. Around the Ba vacancy (2−), its 7 nearest O (at first 2.65 to 2.99 Å away) move by up to 0.6 Å outwards and 0.1 Å inwards.", "HSE06 often falls short in a gap this wide. DD-RSH-CAM, a hybrid whose exact exchange follows the crystal's screening in r²SCAN, puts the band edges 7.6 eV apart, by our DFT code and without spin–orbit coupling. In oxides that is often 0.5 eV or more too wide. With its edges in place of HSE06's, the same defects would give a p-type limit of 2.66 eV and an n-type limit of 1.17 eV. That can't be trusted across so large a difference, but the limits from HSE06 are probably too hopeful.", "O on Ba (2+), O on Ge (2+) and Ge on Ba (3+) are left out, since each doesn't hold that charge here, and takes electrons from the valence band or from distant atoms. Ge on O (4−) and Ge on O (3−) are left out, since each doesn't hold that charge here, and gives electrons to the conduction band or to distant atoms. The Ge vacancy (3−) is left out, since it gave no energy, so a limit may in truth lie deeper in the gap. Whether a defect holds a charge was tested only in PBEsol or r²SCAN, so a state that is left out might be held with the Fermi level between r²SCAN's band edge and HSE06's. A hole or an electron in a wide orbital that is made of a band's own states is taken to move with that band's edge from r²SCAN to HSE06. The formation energies above include that change, which is 0.34 eV for interstitial Ge (+, spin 1/2).", "The remaining notes are on the crystal's structure and ground state.", "The crystal lies 15 meV per atom above another structure of this formula, one from OQMD in space group C2/c."]}, "run_times": {"this_property": ["Our DFT code, r²SCAN single point (20 atoms, 24 k-points): 19 s on 4 vCPUs (Intel Xeon 6975P-C).", "Our DFT code, HSE06 single point with band energies (20 atoms, 18 k-points, bands at 2 k-points): 2.7 min on 16 vCPUs (Intel Xeon).", "Our DFT code, r²SCAN single point with band energies (20 atoms, 64 k-points, bands at 4 k-points): 25 s on 4 vCPUs (Intel Xeon 6975P-C).", "Our DFT code, r²SCAN DFPT Γ-point phonons, permittivity and Born charges with their ground state (20 atoms, 24 k-points, further k-points of its own for the field's response): 7.3 min on 4 vCPUs (Intel Xeon Platinum 8259CL).", "pydefect, finite-size charge corrections, 129 runs: 2 to 3 s each on 4 vCPUs, summing to 5.7 min.", "Our DFT code, r²SCAN DFPT permittivity and Born charges with their ground state (20 atoms, 24 k-points, further k-points of its own for the field's response): 22 s on 16 vCPUs (AMD EPYC).", "Our DFT code, RPA@r²SCAN dielectric matrix at one q-point with its ground state (20 atoms, 4 k-points, 1,425 empty bands, 150 eV screening cutoff): 1.9 min on 16 vCPUs (AMD EPYC).", "Our DFT code, DD-RSH-CAM single point (20 atoms, 18 k-points): 62 s on 16 vCPUs (AMD EPYC).", "Our DFT code, DD-RSH-CAM's screened stand-in single point with band energies (20 atoms, 18 k-points, bands at 2 k-points): 1.8 min on 16 vCPUs (AMD EPYC).", "Its runs, timed or not, include those on the perfect crystal, and any on an element, but not those behind its hull of competing phases."]}}